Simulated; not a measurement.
{"series": "As on Ta's site in different crystals", "what_changes": "the host, in order of its band gap", "about": "These values are gathered from the members' own records, and the series may have further members that aren't given here. A pair of members is compared in the methods that have both. The methods disagree on it if two put it in opposite orders, each by more than any stated margin, and it's otherwise too close to tell if one is within that margin. Signs are counted likewise. A percentage is null where the mean size is within the margin. Agreement between methods doesn't show that they're right.", "quantities": [{"quantity": "the donor level, at which it stops being positive, in eV below the conduction-band bottom", "methods_and_checks": ["Each member is one guest atom in a supercell at one k-point, corrected for the cell's size, and usually by a larger cell in r²SCAN, which in narrow gaps has four. With VASP its structures were searched for in PBEsol and relaxed in r²SCAN, with rVV10 where that is named. The hybrids HSE06 and DD-RSH-CAM, in our DFT code, start mainly from those and from each other's, and r²SCAN's levels are set against HSE06's band edges, so the three aren't independent. Spin–orbit coupling is left out. Where an element has several sites, members may be on different ones. A value that isn't settled is left out, and the members' own records have further doubts. On 104 measured levels r²SCAN was 14% of the gap off on average, which passed our mark. It missed on 3d metals on a site and in Ge. On 105 measured levels HSE06 was 13% of the gap off on average, which passed our mark. It missed on 3d metals on a site, on interstitials and in Ge. On 98 measured levels DD-RSH-CAM was 16% of the gap off on average, which passed our mark. It missed on 3d metals on a site, on interstitials, in Ge, on single acceptors, on interstitial hydrogen and on 3d metals. The tests of the method as it's run here weren't blind: the calculation, and our rules for which values count, were refined after results on those cases had been seen, though nothing was fitted to them. In earlier blind tests against measurement, all three passed our mark on hydrogen and missed it on single donors, and r²SCAN passed it on 3d metals and missed it on single acceptors. A level in the gap is never negative, so the tally of signs says nothing here."], "members": [{"member": "Ta3N5 (Cmcm)", "note": "It is (+4/0) in r²SCAN. It isn't settled in HSE06 and DD-RSH-CAM.", "r²SCAN": 1.59}, {"member": "SrBi2Ta2O9 (Cmc2_1)", "note": "It rests on a trapped carrier's orbital in r²SCAN. It isn't settled in HSE06 and DD-RSH-CAM.", "r²SCAN": 2.99}, {"member": "Ta2O5 (C2/c)", "note": "It rests on a trapped carrier's orbital in r²SCAN.", "r²SCAN": 3.9, "HSE06": 3.89, "DD-RSH-CAM": 3.84}, {"member": "LiTaO3 (R3c)", "note": "It rests on a trapped carrier's orbital in r²SCAN.", "r²SCAN": 4.24, "HSE06": 4.54, "DD-RSH-CAM": 4.6}], "agreement": {"margin": 0.05, "all methods": {"on_each_member's_sign": {"agree": 2, "disagree": 0}, "on_each_pair's_order": {"agree": 1, "disagree": 0}}, "HSE06 against r²SCAN": {"on_each_member's_sign": {"agree": 2, "disagree": 0}, "on_each_pair's_order": {"agree": 1, "disagree": 0}, "mean_difference": 0.145, "mean_absolute_difference_as_percent_of_the_mean_size": 3.8, "mean_absolute_difference_in_changes_between_members_as_percent_of_their_mean_size": 91.2}, "DD-RSH-CAM against r²SCAN": {"on_each_member's_sign": {"agree": 2, "disagree": 0}, "on_each_pair's_order": {"agree": 1, "disagree": 0}, "mean_difference": 0.15, "mean_absolute_difference_as_percent_of_the_mean_size": 5.2, "mean_absolute_difference_in_changes_between_members_as_percent_of_their_mean_size": 123.5}}}, {"quantity": "the acceptor level, at which it turns negative, in eV above the valence-band top", "methods_and_checks": ["Each member is one guest atom in a supercell at one k-point, corrected for the cell's size, and usually by a larger cell in r²SCAN, which in narrow gaps has four. With VASP its structures were searched for in PBEsol and relaxed in r²SCAN, with rVV10 where that is named. The hybrids HSE06 and DD-RSH-CAM, in our DFT code, start mainly from those and from each other's, and r²SCAN's levels are set against HSE06's band edges, so the three aren't independent. Spin–orbit coupling is left out. Where an element has several sites, members may be on different ones. A value that isn't settled is left out, and the members' own records have further doubts. On 104 measured levels r²SCAN was 14% of the gap off on average, which passed our mark. It missed on 3d metals on a site and in Ge. On 105 measured levels HSE06 was 13% of the gap off on average, which passed our mark. It missed on 3d metals on a site, on interstitials and in Ge. On 98 measured levels DD-RSH-CAM was 16% of the gap off on average, which passed our mark. It missed on 3d metals on a site, on interstitials, in Ge, on single acceptors, on interstitial hydrogen and on 3d metals. The tests of the method as it's run here weren't blind: the calculation, and our rules for which values count, were refined after results on those cases had been seen, though nothing was fitted to them. In earlier blind tests against measurement, all three passed our mark on hydrogen and missed it on single donors, and r²SCAN passed it on 3d metals and missed it on single acceptors. A level in the gap is never negative, so the tally of signs says nothing here."], "members": [{"member": "Ta3N5 (Cmcm)", "note": "It is (0/−2) in r²SCAN. It isn't settled in HSE06 and DD-RSH-CAM.", "r²SCAN": 1.79}, {"member": "SrBi2Ta2O9 (Cmc2_1)", "note": "It is (0/−2) in r²SCAN. It isn't settled in HSE06 and DD-RSH-CAM.", "r²SCAN": 3.13}, {"member": "Ta2O5 (C2/c)", "note": "It is (0/−2) in each method.", "r²SCAN": 3.03, "HSE06": 3.01, "DD-RSH-CAM": 3.64}, {"member": "LiTaO3 (R3c)", "note": "It is (0/−2) in each method.", "r²SCAN": 3.77, "HSE06": 3.78, "DD-RSH-CAM": 4.58}], "agreement": {"margin": 0.05, "all methods": {"on_each_member's_sign": {"agree": 2, "disagree": 0}, "on_each_pair's_order": {"agree": 1, "disagree": 0}}, "HSE06 against r²SCAN": {"on_each_member's_sign": {"agree": 2, "disagree": 0}, "on_each_pair's_order": {"agree": 1, "disagree": 0}, "mean_difference": -0.005, "mean_absolute_difference_as_percent_of_the_mean_size": 0.4, "mean_absolute_difference_in_changes_between_members_as_percent_of_their_mean_size": 4.1}, "DD-RSH-CAM against r²SCAN": {"on_each_member's_sign": {"agree": 2, "disagree": 0}, "on_each_pair's_order": {"agree": 1, "disagree": 0}, "mean_difference": 0.71, "mean_absolute_difference_as_percent_of_the_mean_size": 20.9, "mean_absolute_difference_in_changes_between_members_as_percent_of_their_mean_size": 27.0}}}, {"quantity": "formation energy from the elements at 0 K, with the Fermi level in mid-gap, in eV", "methods_and_checks": ["The guest comes from its element at 0 K, and any atom that it replaces returns to its own, so no compound limits their chemical potentials. The Fermi level is in the middle of HSE06's gap, and each method has its own lowest charge there. The elements have r²SCAN's structures and magnetic orders in each method, but for weak moments and moves worth under 0.05 eV, and any change that r²SCAN found in a larger supercell is added in each. Unless it's noted otherwise, the r²SCAN and rev-vdW-DF2 values are VASP's, shifted by our DFT code's difference from it on single points in r²SCAN. The HSE06 value comes from the same code and supercells as its levels, with no dispersion forces. The rev-vdW-DF2 value comes from single points in VASP on r²SCAN's structures and spins, at each charge within 0.5 eV of the lowest in r²SCAN. HSE06's and rev-vdW-DF2's formation energies haven't been checked against measurements."], "members": [{"member": "Ta3N5 (Cmcm)", "r²SCAN": 5.96, "rev-vdW-DF2": 5.51}, {"member": "SrBi2Ta2O9 (Cmc2_1)", "r²SCAN": 7.0, "rev-vdW-DF2": 6.6}, {"member": "Ta2O5 (C2/c)", "note": "HSE06's value rests on elemental Ta, and a hybrid is poorly suited to a metal with partly filled d bands.", "r²SCAN": 7.31, "HSE06": 7.17, "rev-vdW-DF2": 6.88}, {"member": "LiTaO3 (R3c)", "note": "HSE06's value rests on elemental Ta, and a hybrid is poorly suited to a metal with partly filled d bands.", "r²SCAN": 7.05, "HSE06": 6.91, "rev-vdW-DF2": 6.64}], "agreement": {"margin": 0.1, "all methods": {"on_each_member's_sign": {"agree": 4, "disagree": 0}, "on_each_pair's_order": {"agree": 5, "disagree": 0, "too_close_to_tell": 1}}, "rev-vdW-DF2 against r²SCAN": {"on_each_member's_sign": {"agree": 4, "disagree": 0}, "on_each_pair's_order": {"agree": 5, "disagree": 0, "too_close_to_tell": 1}, "mean_difference": -0.423, "mean_absolute_difference_as_percent_of_the_mean_size": 6.2, "mean_absolute_difference_in_changes_between_members_as_percent_of_their_mean_size": 4.1}, "HSE06 against r²SCAN": {"on_each_member's_sign": {"agree": 2, "disagree": 0}, "on_each_pair's_order": {"agree": 1, "disagree": 0}, "mean_difference": -0.14, "mean_absolute_difference_as_percent_of_the_mean_size": 1.9, "mean_absolute_difference_in_changes_between_members_as_percent_of_their_mean_size": 0.0}}}]}